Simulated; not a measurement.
{"formula": "CaZrGeO5", "space_group": "P-1", "property": "point defect", "of": {"defect": "Li on Ca's site"}, "method": {"name": "HSE06 supercell at one k-point, with the atoms held where r²SCAN left them after a search in PBEsol, and corrected for its size", "program": "VASP 6.6.1, with our DFT code for the band gap and the permittivities, and pydefect 0.10.1 for the correction", "known_error": "Only two deep acceptors' levels were checked, which were 0.06 and 0.13 eV deeper than measured; it binds localised holes less deeply than our study in r²SCAN, by up to 2 eV in the widest gaps."}, "notes": ["Charges from +3 to −1 were calculated, in a supercell of 80 atoms whose images lie 10.5 Å apart. There, at one mean-value k-point, away from Γ, VASP relaxed 15 defect structures with PBEsol, and then, with r²SCAN, the best at each charge that the defect held. A relaxation stops, often at its first step in the second functional, once it is predicted to gain under 4 meV more in the first or 8 meV in the second, and that gain is counted. One that runs out of steps may have up to 50 meV left. The size correction (after Kumagai and Oba) uses a static permittivity of 13 to 20 by axis.", "This Li has no valence electron left to give once the defect's charge is −1, so at +1 the further holes are on the host's atoms. Only the nearest neighbours are listed, so longer bonds may be left out.", "The remaining notes are on the crystal's structure and ground state.", "The gap in r²SCAN is typically 20 to 30% too narrow, by our tests."], "caution": "Some of these results are doubtful; see the notes after them.", "values": {"host_band_gap_eV": 5.67, "stable_charges": [2, 1, 0, -1], "transition_levels": [{"charges": "+2/+1", "above_valence_band_eV": 0.76, "below_conduction_band_eV": 4.91}, {"charges": "+1/0", "above_valence_band_eV": 0.95, "below_conduction_band_eV": 4.72}, {"charges": "0/-1", "above_valence_band_eV": 1.23, "below_conduction_band_eV": 4.44}]}, "structure": {"cell": {"a": 5.579, "b": 5.79, "c": 7.469, "alpha": 104.42, "beta": 101.78, "gamma": 107.29}, "sites": [["Ca", "2i", 0.3462, 0.6811, 0.2052], ["Zr", "1a", 0, 0, 0], ["Zr", "1b", 0, 0, 0.5], ["Ge", "2i", 0.3148, 0.6747, 0.7508], ["O", "2i", 0.0734, 0.6627, 0.8728], ["O", "2i", 0.1028, 0.9303, 0.2509], ["O", "2i", 0.2829, 0.3748, 0.6045], ["O", "2i", 0.3112, 0.891, 0.6251], ["O", "2i", 0.3975, 0.2459, 0.0567]], "relaxed_in": "r²SCAN", "starting_structure": "a calculated one from the Materials Project"}, "ground_state": {"method": "r²SCAN", "program": "our DFT code", "energy_above_hull_meV_per_atom": 10, "magnetic_order": "none"}, "notes_on_the_results": {"notes": ["VASP then ran HSE06 on four of the defect's structures and on the perfect cell, with the atoms held. Those are the states that were stable in r²SCAN or might become so, and the hybrid hasn't tested any other charge. The valence-band top is the perfect cell's highest level, moved by r²SCAN's step from its k-point to the true top, and the gap of 5.7 eV is HSE06's by our DFT code.", "As the Fermi level rises through the gap, the defect's charge goes from +2 to +1, then 0, then −1. (+2/+1) lies 0.76 eV above the valence-band top and 4.91 eV below the conduction-band bottom. (+1/0) lies 0.95 eV above the valence-band top and 4.72 eV below the conduction-band bottom. (0/−1) lies 1.23 eV above the valence-band top and 4.44 eV below the conduction-band bottom.", "Counting from the valence-band top, the study from r²SCAN's energies, in the same gap, has (+2/0) unsettled at 0.61 eV; (0/−1) at 1.46 eV. That study's energy at a charge of 0 isn't plain r²SCAN's, whose self-interaction tends to spread a carrier. The trapped hole's energy is taken from its orbital, as calculated in the same structure without that carrier.", "At a charge of −1, it has 4 O at 2.02 to 2.25 Å, where Ca had 7 O at 2.27 to 2.69 Å (of which 4 O are now 3.05 to 3.69 Å away), and lies 1.1 Å off the site. At a charge of 0, with one unpaired electron and 84% of the atoms' spin on one O, it has 4 O at 2.02 to 2.09 Å, where Ca had 7 O at 2.27 to 2.69 Å (of which 4 O are now 3.08 to 3.84 Å away), and lies 1.2 Å off the site. At a charge of +1, it has 5 O at 2.06 to 2.44 Å, where Ca had 7 O at 2.27 to 2.69 Å (of which 3 O are now 3.53 to 3.90 Å away), and lies 1.1 Å off the site, and 2 O atoms have moved 0.8 to 0.9 Å off their sites, and two O have formed a bond of 1.50 Å. At a charge of +2, with one unpaired electron and 92% of the atoms' spin on two O, it has 4 O at 1.96 to 2.25 Å, where Ca had 7 O at 2.27 to 2.69 Å (of which 4 O are now 2.66 to 4.05 Å away), and lies 1.3 Å off the site, and 2 O atoms have moved 0.8 to 1.0 Å off their sites, and two O have formed a bond of 1.36 Å.", "At a charge of +2, HSE06 leaves a force of 2.0 eV/Å, net of any in the perfect cell, on an atom, so that state might gain up to some tenths of an eV by relaxing. With self-interaction taken out, the study in r²SCAN traps a hole 1.46 eV from the valence-band top, at a charge of 0. Methods can differ by half an eV or more on such a carrier, even on one structure.", "The charge +1 is stable by only 0.09 eV, which is within this method's error, so it may not be stable at all. In the study in r²SCAN, the last hole at a charge of +2 and +1 is bound hardly more deeply, if at all, than one that traps itself in the perfect crystal, which gains 1.11 eV with its self-interaction avoided. So it may belong or pass to the host, and those charges may not be stable. HSE06 often makes so wide a gap too narrow, by a few tenths of an eV or, in the widest, by over 2 eV, so levels may lie further from one edge or both than is given, and one just inside the true gap may be missed."]}, "run_times": {"this_property": ["Our DFT code, r²SCAN single point (16 atoms, 48 k-points): 13 s on 4 vCPUs (AMD EPYC).", "Our DFT code, HSE06 single point with band energies (16 atoms, 36 k-points, bands at 2 k-points): 76 s on 16 vCPUs (AMD EPYC).", "Our DFT code, r²SCAN single point with band energies (16 atoms, 120 k-points, bands at 4 k-points): 9 s on 16 vCPUs (AMD EPYC).", "Our DFT code, r²SCAN DFPT Γ-point phonons, permittivity and Born charges with their ground state (16 atoms, 48 k-points, further k-points of its own for the field's response): 41 s on 16 vCPUs (AMD EPYC).", "pydefect, finite-size charge corrections, 30 runs: 2 to 5 s each on 4 vCPUs (AMD EPYC), summing to 86 s.", "Its runs, timed or not, include those on the perfect crystal, and the semilocal search for the defect's structures."]}}